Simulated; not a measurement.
{"guest": "Br", "face": "RuAl(110)", "about": "Br in place of Al, from the face inwards. That bears on whether it gathers at the face of a growing film of RuAl, or is buried in it. The face was cut from the crystal with a = 2.99 Å, with Al and Ru outermost. In r²SCAN+rVV10 a thinner clean slab has a lower magnetic state, which isn't used.", "method": "Plane-wave PAW DFT in VASP 6.6.1, with its usual datasets at 450 eV. rev-vdW-DF2 made the structures, from the proposals of the learned potential PET-MAD. RPBE, BEEF-vdW and r²SCAN+rVV10 are single points on those, with all lengths scaled to each one's own lattice. The face is an ideal one, in a small cell with no other defect, and energies are electronic unless they say otherwise. The slab is Al36Ru36, 10.6 Å thick with its lowest 24 atoms held, in a cell of 0.76 nm² by 24.1 Å. Its k-mesh is 3×3 for structures and 4×4 shifted for energies, which are extrapolated from a Gaussian smearing of 0.2 eV, and have a dipole correction. The slab's runs have no spin, and each state was tested for a magnet from one start in rev-vdW-DF2. Against rev-vdW-DF2's, lengths are +1.0% in RPBE, +0.6% in BEEF-vdW, -0.4% in r²SCAN+rVV10. The guest is counted from HBr less ½ H2, in the gas, and the atom that it replaces from solid Al, which needn't be in equilibrium with this compound.", "search": "One Al atom was replaced in each of 3 of its planes. At each site, PET-MAD relaxed 32 starts up to 1.5 Å off the site, and DFT the lowest one or two that stayed within 2.4 Å of it and left the other atoms on theirs. Any structure in which whole planes of the film had slid was set aside, even if lower, since these values are for the unfaulted film. The guest may be lower between the atoms, on top of the face, or where a neighbour has filled the site, none of which is sought here, and nor is any barrier.", "known_errors": ["Our check against measurements, mostly quoted ones, had only lone atoms in pure metals, with no halogen and only two on a lattice site. It added the interstitials' zero-point energies. For the deepest H's energy against the enthalpy of solution in the bulk, in 14 cases (H), rev-vdW-DF2 was off by a mean 0.11 eV (24% of their mean size), and by 21% in the changes between them, which met our mark. The first figure is 42% in RPBE, 52% in BEEF-vdW and 23% in r²SCAN+rVV10. For the face's state against the deepest, beside the enthalpy of segregation, in 15 cases (C, S, Si and H), rev-vdW-DF2 was off by a mean 0.29 eV (23% of their mean size), and by 56% in the changes between them, which missed our mark. The first figure is 25% in RPBE, 25% in BEEF-vdW and 30% in r²SCAN+rVV10. Those on a lattice site were off by 0.70 eV (50%) and 0.75 eV (79%), against measurements that we had marked beforehand as weak.", "In random samples, the differences between a case's states and tops moved by a mean 0.01 eV (1% of their mean size) and at most 0.10 eV, in 174 cases, with two more k-points each way in rev-vdW-DF2. Lone atoms' formation energies then moved by a mean 0.01 eV (1% of their mean size) and at most 0.14 eV, in 171 cases. The Bader charges' grid wasn't tested.", "Our DFT code, a second code with its own datasets, differed on the energies between states and tops by a mean 0.02 eV (1% of their mean size) and at most 0.14 eV, in 122 cases, and in r²SCAN+rVV10 by a mean 0.02 eV (1% of their mean size) and at most 0.15 eV, in 122 cases. It didn't repeat the formation energies.", "On lattice sites, a larger slab moved those differences in rev-vdW-DF2 by a mean 0.11 eV (13% of their mean size) and at most 0.53 eV, in 18 cases, and the formation energies by a mean 0.09 eV (5% of their mean size) and at most 0.59 eV, in 20 cases.", "Between the atoms, a larger slab moved those differences in rev-vdW-DF2 by a mean 0.08 eV (4% of their mean size) and at most 0.37 eV, in 9 cases, and the formation energies by a mean 0.05 eV (4% of their mean size) and at most 0.20 eV, in 9 cases.", "With three times the starts, on the same potential, 1 of 119 states and 1 of 15 tops were new or over 0.05 eV lower."], "sites": [{"site_under_the_outermost_atoms_Å": 0.0, "the_guest_lies": "beside or over the vacancy, rather than in it", "formation_energy_eV": {"rev-vdW-DF2": 0.95, "RPBE": 1.48, "BEEF-vdW": 1.12, "r²SCAN+rVV10": 1.07, "range": "0.53 eV, 46% of their mean size", "signs": "agree"}, "energy_over_that_at_4.2_Å_eV": {"rev-vdW-DF2": -3.32, "RPBE": -3.54, "BEEF-vdW": -3.6, "r²SCAN+rVV10": -3.65, "range": "0.33 eV, 9% of their mean size", "signs": "agree"}, "in_rev-vdW-DF2": {"move_off_the_site_Å": 1.38, "height_over_the_clean_face's_outermost_atoms_Å": 1.33, "nearest_neighbours_Å": {"Ru": [2.58, 2.6, 3.06]}, "bader_charge_e": -0.37, "largest_move_of_a_film_atom_Å": 0.2, "it_and_its_neighbours_Å": "Br 0.00 0.00 1.33; Ru -1.15 -1.87 -0.02; Ru -2.05 0.85 -0.02; Ru 2.69 -0.38 -0.09"}}, {"site_under_the_outermost_atoms_Å": 2.1, "the_guest_lies": "in the site", "formation_energy_eV": {"rev-vdW-DF2": 4.22, "RPBE": 4.99, "BEEF-vdW": 4.71, "r²SCAN+rVV10": 4.78, "range": "0.77 eV, 16% of their mean size", "signs": "agree"}, "energy_over_that_at_4.2_Å_eV": {"rev-vdW-DF2": -0.05, "RPBE": -0.02, "BEEF-vdW": -0.01, "r²SCAN+rVV10": 0.06, "range": "0.11 eV, of values near zero", "signs": "differ"}, "in_rev-vdW-DF2": {"move_off_the_site_Å": 0.07, "height_over_the_clean_face's_outermost_atoms_Å": -2.05, "nearest_neighbours_Å": {"Ru": [2.51, 2.51, 2.58, 2.58, 2.58, 2.58, 2.61, 2.61]}, "bader_charge_e": -0.21, "largest_move_of_a_film_atom_Å": 0.15, "it_and_its_neighbours_Å": "Br 0.00 0.00 -2.05; Ru 0.52 -1.44 -0.06; Ru -0.52 1.44 -0.06; Ru 1.49 2.10 -2.11; Ru -1.49 -2.11 -2.11; Ru -2.48 0.70 -2.11; Ru 2.48 -0.71 -2.11; Ru 0.50 -1.40 -4.20; Ru -0.50 1.40 -4.20"}}, {"site_under_the_outermost_atoms_Å": 4.2, "the_guest_lies": "in the site", "formation_energy_eV": {"rev-vdW-DF2": 4.27, "RPBE": 5.02, "BEEF-vdW": 4.72, "r²SCAN+rVV10": 4.72, "range": "0.75 eV, 16% of their mean size", "signs": "agree"}, "in_rev-vdW-DF2": {"move_off_the_site_Å": 0.0, "height_over_the_clean_face's_outermost_atoms_Å": -4.21, "nearest_neighbours_Å": {"Ru": [2.56, 2.56, 2.56, 2.56, 2.56, 2.56, 2.57, 2.57], "Al": [3.09, 3.09, 3.09, 3.09, 3.09, 3.09]}, "bader_charge_e": -0.24, "largest_move_of_a_film_atom_Å": 0.12, "it_and_its_neighbours_Å": "Br 0.00 0.00 -4.21; Ru -0.50 1.40 -2.12; Ru 2.46 -0.69 -4.21; Ru -1.48 -2.09 -4.21; Ru -2.47 0.69 -4.21; Ru 0.50 -1.40 -2.12; Ru 1.48 2.09 -4.21; Ru -0.50 1.40 -6.31; Ru 0.50 -1.40 -6.31; Al -1.03 2.91 -4.21; Al 1.03 -2.91 -4.21; Al 2.06 0.73 -6.40; Al -2.06 -0.73 -6.40; Al -2.06 -0.73 -2.02; Al 2.06 0.73 -2.02"}}], "run_times": ["rev-vdW-DF2 single points on a crystal at several volumes in VASP, 2 runs (1 to 2 atoms): 364 to 379 s each on 16 vCPUs (AMD EPYC).", "RPBE single points on a crystal at several volumes in VASP, 2 runs (1 to 2 atoms): 19 to 29 s each on 16 vCPUs (AMD EPYC).", "BEEF-vdW single points on a crystal at several volumes in VASP, 2 runs (1 to 2 atoms): 347 to 378 s each on 16 vCPUs (AMD EPYC).", "r²SCAN+rVV10 single points on a crystal at several volumes in VASP, 2 runs (1 to 2 atoms): 96 to 100 s each on 16 vCPUs (AMD EPYC).", "a search with the learned potential PET-MAD, 4 runs (72 atoms): 47 to 60 s each on 16 vCPUs (AMD EPYC, Intel Xeon).", "rev-vdW-DF2 relaxation of a slab in VASP, with the learned potential PET-MAD choosing the steps, 5 runs (72 atoms): 670 to 2,006 s each on 16 vCPUs (AMD EPYC, Intel Xeon).", "rev-vdW-DF2 single point on a slab in VASP, with Bader's charges by critic2, 4 runs (72 atoms): 644 to 1,139 s each on 16 vCPUs (AMD EPYC, Intel Xeon).", "RPBE, BEEF-vdW and r²SCAN+rVV10 single points on a slab in VASP, 4 runs (72 atoms): 2,503 to 6,664 s each on 16 vCPUs (AMD EPYC, Intel Xeon).", "rev-vdW-DF2 test for spin in VASP, 4 runs (72 atoms): 1,526 to 4,943 s each on 16 vCPUs (AMD EPYC, Intel Xeon).", "rev-vdW-DF2 relaxation of a molecule, and its single points in four functionals, in VASP, 2 runs (2 atoms): 132 to 145 s each on 16 vCPUs (AMD EPYC)."]}